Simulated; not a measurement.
{"formula": "Al2GeO5", "space_group": "P-1", "property": "band gap under pressure", "method": {"name": "r²SCAN, from cells of slightly less and more volume with the shape and atoms relaxed, at 0 K", "program": "dft", "known_error": "In our tests of r²SCAN on nine mostly stiff crystals without moments, the gap's dE/d ln V was on average 1.0 eV from the measured one and its dE/dP 7 meV per GPa, though a soft crystal's error per GPa can be many times that."}, "notes": ["The remaining notes are on the crystal's structure and ground state.", "The gap in r²SCAN is typically 20 to 30% too narrow, by our tests."], "values": {"gap_slope_with_pressure_meV_per_GPa": 41.2, "gap_slope_with_log_volume_eV": -7.23, "least_direct_gap_slope_with_log_volume_eV": -6.94, "hydrostatic_bulk_modulus_GPa": 175}, "structure": {"cell": {"a": 5.641, "b": 7.262, "c": 8.03, "alpha": 73.91, "beta": 89.86, "gamma": 78.86}, "sites": [["Al", "2i", 0.0446, 0.3177, 0.2971], ["Al", "2i", 0.1409, 0.9025, 0.3898], ["Al", "2i", 0.3392, 0.1078, 0.0885], ["Al", "2i", 0.4484, 0.7083, 0.6974], ["Ge", "2i", 0.2059, 0.7015, 0.066], ["Ge", "2i", 0.309, 0.2944, 0.6679], ["O", "2i", 0.048, 0.2918, 0.0597], ["O", "2i", 0.0583, 0.2833, 0.5475], ["O", "2i", 0.1367, 0.8826, 0.631], ["O", "2i", 0.1639, 0.8989, 0.159], ["O", "2i", 0.2519, 0.5117, 0.7326], ["O", "2i", 0.258, 0.4882, 0.2438], ["O", "2i", 0.3215, 0.1185, 0.3183], ["O", "2i", 0.3732, 0.1029, 0.8625], ["O", "2i", 0.4425, 0.7256, 0.4607], ["O", "2i", 0.4465, 0.7171, 0.9284]], "relaxed_in": "r²SCAN", "starting_structure": "a guess, made by putting other elements into another crystal's structure, and relaxing or resizing it with learned potentials"}, "ground_state": {"method": "r²SCAN", "program": "dft", "energy_above_hull_meV_per_atom": 0, "band_gap_eV": 4.86, "magnetic_order": "none"}, "notes_on_the_results": {"notes": ["With 2% less and more volume (steps of 0.02 in ln V), and the shape and atoms relaxed, the pressure changes by +3.64 and −3.37 GPa, which is a bulk modulus of 175 GPa. Each 1% of volume changes a by 0.34%, b by 0.36% and c by 0.30%, and the angles too.", "The r²SCAN gap changes by +145 meV when squeezed and by −145 meV when stretched, so dE/d ln V is −7.23 eV and dE/dP is 41.2 meV per GPa.", "The least direct gap changes by +138 meV when squeezed and by −140 meV when stretched, so its dE/d ln V is −6.94 eV and its dE/dP is 39.6 meV per GPa."]}, "run_times": {"this_property": ["r²SCAN relaxation in a fixed cell, 9 runs (32 atoms, 140 k-points): from 25 s (2 steps) to 52 s (4 steps) on 16 vCPUs (AMD EPYC), summing to 6.5 min.", "r²SCAN single point with band energies, 3 runs (32 atoms, 36 k-points, bands at 78 k-points): 13 to 14 s each on 16 vCPUs (AMD EPYC), summing to 40 s.", "Together these used 1.9 vCPU-hours."]}}